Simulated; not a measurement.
{"formula": "SrC2O2N2", "space_group": "R3c", "property": "point defect", "of": {"defect": "Y on Sr's site"}, "method": {"name": "r²SCAN supercell at one k-point, searched from several starting structures in PBEsol, corrected for its size, and set against HSE06's band edges", "program": "VASP 6.6.1, with our DFT code for the band edges and the permittivity, and pydefect 0.10.1 for the correction"}, "notes": ["Charges from +1 to −1 were calculated, in a supercell of 84 atoms whose images lie 10.8 Å apart. There, at one mean-value k-point, away from Γ, VASP relaxed eleven defect structures with PBEsol, and then, with r²SCAN, the best at each charge that the defect held. A relaxation stops, often at its first step in the second functional, once it is predicted to gain under 4 meV more in the first or 8 meV in the second, and that gain is counted. One that runs out of steps may have up to 50 meV left. The size correction (after Kumagai and Oba) uses a static permittivity of 8.8 to 8.9 by axis.", "Only the nearest neighbours are listed, so longer bonds may be left out. Where Y has a partly filled d shell, its levels are less sure, since r²SCAN misplaces such a shell. HSE06 often makes so wide a gap too narrow, by a few tenths of an eV or, in the widest, by over 2 eV, so levels may lie further from one edge or both than is given, and one just inside the true gap may be missed. The edges' error also passes into the formation energies of charged states, and of those with a shallow or localised carrier.", "The remaining notes are on the crystal's structure and ground state.", "The gap in r²SCAN is typically 20 to 30% too narrow, by our tests."], "caution": "Some of these results are doubtful; see the notes after them.", "values": {"host_band_gap_eV": 5.38, "stable_charges": null, "transition_levels": [{"charges": "+1/0", "above_valence_band_eV": null, "below_conduction_band_eV": null}, {"charges": "0/-1", "above_valence_band_eV": null, "below_conduction_band_eV": null}], "formation_energy_with_fermi_level_at_valence_band_top_eV": {"+1": -1.9, "0": null, "-1": 6.62}, "formation_energy_with_fermi_level_in_mid_gap_eV": 0.79, "growth_for_these_energies": {"chemical_potentials_from_elements_at_0_K_eV": {"Y": -5.54, "Sr": -3.86}, "in_equilibrium_with": ["elemental C", "solid SrCN₂ from the Materials Project", "solid SrCO₃ from the Materials Project", "solid Y₂O₂(CN₂) from the Materials Project"]}, "unpaired_electrons": {"+1": 0, "0": 1, "-1": 0}}, "structure": {"cell": {"a": 11.914, "c": 12.56}, "sites": [["Sr", "18b", 0.0049, 0.3573, 0], ["C", "18b", 0.1204, 0.022, 0.1416], ["C", "18b", 0.1263, 0.0423, 0.8811], ["O", "18b", 0.141, 0.4278, 0.8132], ["O", "18b", 0.1704, 0.4175, 0.5421], ["N", "18b", 0.023, 0.1247, 0.6405], ["N", "18b", 0.0442, 0.1306, 0.3827]], "relaxed_in": "r²SCAN", "starting_structure": "a measured one from the Crystallography Open Database"}, "ground_state": {"method": "r²SCAN", "program": "our DFT code", "energy_above_hull_meV_per_atom": 0, "magnetic_order": "none"}, "notes_on_the_results": {"notes": ["Aligned by the mean electrostatic potential, HSE06's valence-band top lies 0.54 eV below r²SCAN's, and its conduction-band bottom 0.39 eV above r²SCAN's, whose gap is 4.45 eV with the supercell's settings. Unless it is said below, a deep level stays put while those edges move, so its depth changes by that edge's shift.", "At a charge of +1, it has 6 O at 2.31 to 2.76 Å, 2 N at 2.46 Å and 1 C at 2.92 Å, where Sr had 6 O at 2.53 to 3.06 Å, 2 N at 2.60 Å and 1 C at 3.05 Å. At a charge of −1, it has 6 O at 2.20 to 2.69 Å, 2 N at 2.50 to 2.54 Å and 1 C at 3.05 Å, where Sr had 6 O at 2.53 to 3.06 Å, 2 N at 2.60 Å and 1 C at 3.05 Å, and 2 C atoms have moved 0.7 to 0.8 Å off their sites. At a charge of 0 the defect has the localised electron. 38% of its orbital is on one C, with 14% on one O and 25% in all on three N nearby. The C's bond to O, of 1.30 Å, lengthens by 0.07 Å, and its 2 bonds to N, of 1.35 Å, lengthen by 0.05 Å. The C moves 0.24 Å out of the plane of those three.", "By these energies the crystal can't form from N₂ and O₂ at 1000 K and 1 bar (−1.03 eV for N and −1.10 eV for O), so the growth that needs the least of those gases is taken, whether or not it is the best.", "The following capture's numbers are only for information, and aren't settled, since the energy of one of its two charges isn't. At a charge of 0 the defect can capture a hole from the valence-band top, which frees 4.23 eV. The atoms then move, by 2.9 amu^½ Å in mass-weighted distance, and give 1.55 eV to phonons, so the emission peaks at 2.68 eV. Of that relaxation, 0.42 eV is the correction for the cell's size, mostly for the ions' polarisation beyond it. The motion and its forces are only those within the cell. By the forces that set off that motion, the phonons' mean energy is 106 meV, and so the Huang–Rhys factor is 15. That makes the band 0.95 eV wide at half its height in the cold, and 0.97 eV at 300 K. The two states' parabolas cross 1.2 eV up, which is the classical barrier to capture without light. Any error in HSE06's gap passes into these energies.", "At a charge of 0 the electron is loosely trapped. In our tests such ones came out up to 1.1 eV deeper than in HSE06, so that charge's energy and levels aren't settled.", "These numbers aren't settled, and are only for information. The charges that came out stable are +1, 0 and −1. With the Fermi level at the valence-band top, the formation energy came out at 2.33 eV at a charge of 0. A localised carrier's energy is from an orbital of the distorted cell without it, and moves with its band edge from r²SCAN to HSE06. Counted from the valence-band top, the runs put the level (+1/0) at 4.23 eV and the level (0/−1) at 4.29 eV.", "With the Fermi level less than 1.90 eV above the valence-band top its energy is below zero, so it would form until it had pushed the Fermi level back."], "on_the_method": {"known_error": "Twenty donors' levels were 0.15 eV from measured ones on average, but the seven deeper than 0.1 eV were 0.4 off and the worst 1.4; formation energies were 0.5 eV off for Schottky and Frenkel pairs, nearly all in halides, and a like calculation of neutral oxygen vacancies was 0.8 eV off."}}, "run_times": {"this_property": ["Our DFT code, r²SCAN single point (42 atoms, 3×3×3 k-mesh): 23 s on 4 vCPUs (Intel Xeon 6975P-C).", "Our DFT code, HSE06 single point with band energies (42 atoms, 3×3×3 k-mesh, bands at 1 k-point): 2.4 min on 16 vCPUs (AMD EPYC).", "Our DFT code, r²SCAN single point with band energies (42 atoms, 54 k-points, bands at 4 k-points): 15 s on 16 vCPUs (AMD EPYC).", "Our DFT code, r²SCAN DFPT Γ-point phonons, permittivity and Born charges with their ground state (42 atoms, 3×3×3 k-mesh, further k-points of its own for the field's response): 3.0 min on 16 vCPUs (AMD EPYC).", "pydefect, finite-size charge corrections, 19 runs: 2 to 4 s each on 4 vCPUs, summing to 45 s.", "Its runs, timed or not, include those on the perfect crystal, and any on an element, but not those behind its hull of competing phases."]}}